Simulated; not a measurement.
{"formula": "NaTl2PSe4", "space_group": "I-42m", "property": "electric field gradients and quadrupole couplings", "method": {"name": "r²SCAN+rVV10", "program": "dft", "known_error": "In our tests on 74 crystals, 83 quadrupole couplings of various elements lay typically 10% from the measured ones, and within 25% four times in five, though small ones can be far off."}, "notes": ["The gradients are for atoms at rest. Vzz is the tensor's principal value of largest size. A coupling is the size of eQVzz/h, for the isotope's tabulated quadrupole moment Q (Stone, IAEA, INDC(NDS)-0833, 2021).", "Spin–orbit coupling is left out, which can move the gradients at and beside Tl. In our tests it moved some heavy elements' by next to nothing, and Bi's in Bi₂Se₃ by over half.", "We haven't compared a gradient at Tl with measurement, so the known error doesn't cover it.", "The remaining notes are on the crystal's structure and ground state.", "The gap in r²SCAN+rVV10 is typically 20 to 30% too narrow, by our tests.", "With spin–orbit coupling a gap in r²SCAN+rVV10 is usually too narrow, so it needn't be nearer the real one than the gap without."], "values": {"sites": {"Na": {"Vzz_1e21_V_per_m2": -1.0, "asymmetry": 0.0, "Vzz_axis": "along c", "isotope": "23Na", "quadrupole_coupling_size_MHz": 2.52, "highest_NQR_line_MHz": 1.26}, "Tl": {"Vzz_1e21_V_per_m2": -13.7, "asymmetry": 0.05}, "P": {"Vzz_1e21_V_per_m2": 0.33, "asymmetry": 0.0}, "Se": {"Vzz_1e21_V_per_m2": 44.6, "asymmetry": 0.13}}}, "structure": {"cell": {"a": 7.875, "c": 7.053}, "sites": [["Na", "2a", 0, 0, 0], ["Tl", "4c", 0, 0.5, 0], ["P", "2b", 0, 0, 0.5], ["Se", "8i", 0.162, 0.162, 0.315]], "relaxed_in": "r²SCAN+rVV10", "starting_structure": "a calculated one from the Alexandria database"}, "ground_state": {"method": "r²SCAN+rVV10", "program": "dft", "energy_above_hull_meV_per_atom": 17, "magnetic_order": "none"}, "notes_on_the_results": {"notes": ["The remaining notes are on the crystal's structure and ground state.", "The crystal's relaxation began in space group C2 with 8 atoms in the primitive cell, and ended within 0.03 Å of the higher symmetry of space group I-42m."]}, "run_times": {"this_property": ["r²SCAN+rVV10 single point with electric field gradients (8 atoms, 192 k-points): 41 s on 4 vCPUs (Intel Xeon)."]}}